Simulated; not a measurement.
{"formula": "La2MgRh3Ge4", "space_group": "P-4m2", "property": "Bader charges", "method": {"name": "r²SCAN, with Bader's analysis of the density", "program": "our DFT code", "known_error": "In our tests on over 100 crystals, our DFT code's and VASP's mean charges of an element differed by 0.01 e in the median, and by about 0.3 e at most, in perchlorates, where our DFT code's match a calculation with all the electrons."}, "notes": ["Sites are numbered by element in the order of the structure's list, and are given only where an element's atoms differ by 0.05 e or more.", "A Bader charge is not an oxidation state: in a salt it's usually smaller, and in an alloy it also counts how the atoms share the space.", "Our own script averages the atoms' charges, and gives any maximum of the density on a bond between two like atoms of a non-metal or metalloid to those atoms.", "Electrons between the atoms, as in an electride, count as an atom's unless the density has a maximum there."], "values": {"mean_charges_e": {"La": 1.56, "Mg": 1.55, "Rh": -0.97, "Ge": -0.44}, "charges_of_unlike_sites_e": {"Rh1": -1.01, "Rh2": -0.95, "Ge1": 0.04, "Ge2": 0.06, "Ge3": -0.94}, "mean_basin_volumes_Å3": {"La": 21.6, "Mg": 6.2, "Rh": 21.6, "Ge": 20.1}}, "structure": {"cell": {"a": 4.314, "c": 10.446}, "sites": [["La", "2g", 0, 0.5, 0.2623], ["Mg", "1a", 0, 0, 0], ["Rh", "1b", 0.5, 0.5, 0], ["Rh", "2g", 0, 0.5, 0.6178], ["Ge", "1c", 0.5, 0.5, 0.5], ["Ge", "1d", 0, 0, 0.5], ["Ge", "2g", 0, 0.5, 0.8546]], "relaxed_in": "r²SCAN", "starting_structure": "a calculated one from the Alexandria database"}, "ground_state": {"method": "r²SCAN", "program": "our DFT code", "energy_above_hull_meV_per_atom": 56, "magnetic_order": "none"}, "run_times": {"this_property": ["Our DFT code, r²SCAN single point with Bader charges (10 atoms, 432 k-points): 37 s on 4 vCPUs (AMD EPYC)."]}}